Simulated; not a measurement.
{"material": "I4/mmm VNi₃(001) on Fm-3m ErAs(100)", "family": "joints between two conductors", "design": {"substrate": "ErAs", "film": "VNi3", "fit": 1}, "method": "One abrupt interface between two stoichiometric slabs in vacuum, at 0 K, with the film strained to the substrate. Indices are on the axes of each space group's standard setting. Each crystal was relaxed beforehand in r²SCAN+rVV10 in VASP. The learned potential PET-MAD ranked its faces and endings, and with D3 chose the arrangement, and but for magnetic metals and some other magnets set the film's thinning and inner displacements and each slab's far face, which DFT holds as they are. r²SCAN+rVV10 in our DFT code (PAW, 480 eV, dipole correction) relaxed up to 6 Å on each side of the interface, and the same atoms of each slab alone, for up to three pairs of endings. The values are those of the pair with the highest work of separation less the cost of its two cuts, which is the potential's less what the bare slabs gain in DFT.", "check_against_measurements": {"summary": "The works were compared with published values for 30 pairs. The 6 pairs of solid elements, whose values rest on estimated surface energies, were 0.27 J/m² off (root mean square), but the 24 of a metal on a carbide, nitride or boride, mostly measured as liquid drops and then raised by 28% (the median by which the solid metals' calculated surface energies exceed their liquids' measured surface tensions), were 1.3 J/m² too high on average, and their differences hardly beat predicting none (1.15 against 1.26 J/m²). The work functions of 41 faces, nearly all of elements, were 0.31 eV off, and 0.11 eV too low on average. Works between other compounds, and the distance, are unchecked. About a fifth of the library was added after this comparison: most of its magnets, ordered alloys and semimetals, every crystal of over 24 atoms, and those with Pr, Nd or a noble gas.", "properties": {"work of separation": {"bar": "missed, with an error in a change of 1.18 J/m², against a bar of 0.45 and 1.44 for predicting no change", "least_change_taken_as_resolved": "1.45 J/m²"}, "contact potential": {"bar": "missed, with an error in a change of 0.41 eV, against a bar of 0.30 and 0.82 for predicting no change", "least_change_taken_as_resolved": "0.45 eV"}}}, "known_limit": "Where our DFT code holds a lanthanide's 4f shell in the core, it uses pslibrary's PAW files with an added f projector. That projector was set by agreement with VASP, so a repeat in VASP isn't wholly independent.", "warnings": ["The 4f electrons of Er are held in the core, as for a trivalent atom, by pslibrary's PAW files with an added f projector that was set by agreement with VASP.", "Nothing tests how far the two crystals would react in time, or whether this interface could be grown. Other faces, endings or oxygen contents can give very different values."], "caution": "Some of these results are doubtful; see the notes after them.", "substrate": {"formula": "ErAs", "space_group": "Fm-3m", "lattice_lengths_A": [5.739, 5.739, 5.739], "face": "(100)", "cells_in_the_ending": 1, "outer_planes_before_relaxing": "ErAs, ErAs at 2.9 Å", "on_the_relaxed_bare_face": "each element's outermost atom lies at a depth of 0.0 Å for As and 0.2 Å for Er", "bare_work_function_eV": 4.08}, "film": {"formula": "VNi3", "space_group": "I4/mmm", "lattice_lengths_A": [3.484, 3.484, 7.109], "face": "(001)", "cells_in_the_ending": 1, "outer_planes_before_relaxing": "Ni₂, VNi at 1.8 Å", "on_the_relaxed_bare_face": "each element's outermost atom lies at a depth of 0.0 Å for Ni and 1.6 Å for V", "note": "The lattice lengths are the unstrained crystal's, and the bare levels the strained film's.", "bare_work_function_eV": 4.56}, "fit": "5 cells of VNi₃(001) on 4 of ErAs(100), with [2-10] along [011], in 65.9 Å² and 120 atoms; the film is strained by +4.2% and +4.2% in the plane and −4.5% along its normal", "values": {"work_of_separation_J_per_m2": 2.62, "shortest_distance_across_A": 2.45, "contact_potential_eV": 0.48}, "standard_errors": {"work_of_separation_J_per_m2": 0.02, "contact_potential_eV": 0.12, "shortest_distance_across_A": 0.01}, "definitions": {"work_of_separation_J_per_m2": "The energy to part the interface into two relaxed slabs, with the film still strained.", "shortest_distance_across_A": "The shortest distance between an atom of the substrate and one of the film.", "contact_potential_eV": "The film's work function less the substrate's, on the bare faces that join.", "standard_errors": "Rough allowances for tied endings, a field in a slab, charge in r²SCAN's bands or a semimetal's gap on the k-mesh. They aren't statistical, and leave out the method's own error."}, "search": ["the learned potential PET-MAD, with D3's dispersion, relaxed 32 placings of 2 pairs of endings, and has a work of separation of 2.46 J/m² for this one", "ErAs ends, before relaxing and in one cell of its face, in ErAs, ErAs at 2.9 Å", "VNi₃ ends, before relaxing and in one cell of its face, in Ni₂, VNi at 1.8 Å", "the potential has no spin, and was given Y in place of Er"], "other_endings": ["in the same DFT with VNi₃ ending in VNi, Ni₂ at 1.8 Å, which ranks 0.06 J/m² behind: contact potential +0.72 eV and work of separation 2.58 J/m², with a bare work function of 4.80 eV for VNi₃ and Ni–As nearest across (its joined cell's furthest atom, of V, moved 0.60 Å)", "another pair of endings ties with the first, in this ranking or in the potential's alone, so its values could have come first"], "bonding": "shortest distance across 2.45 Å (Ni–As, the film's atom first); contacts within 1.17 times their covalent radii and 0.7 Å of both atoms' shortest: Ni–As 12.1 per nm² at 2.45–2.46 Å, Ni–Er 15.2 per nm² at 2.56–2.93 Å", "structure": {"cell_A": [[8.116, 0.0, 0.0], [0.0, 8.116, 0.0], [0.0, 0.0, 40.32]], "symbols": "Er As Er As Er As Er As Er As Er As Er As Er As Er As Er As Er As Er As Er As Er As Er As Er As Er As Er As Er As Er As V Ni Ni Ni V Ni Ni Ni V Ni Ni Ni V Ni Ni Ni V Ni Ni Ni V Ni Ni Ni V Ni Ni Ni V Ni Ni Ni V Ni Ni Ni V Ni Ni Ni V Ni Ni Ni V Ni Ni Ni V Ni Ni Ni V Ni Ni Ni V Ni Ni Ni V Ni Ni Ni V Ni Ni Ni V Ni Ni Ni V Ni Ni Ni V Ni Ni Ni", "substrate_atoms": 40, "positions_from_the_learned_potential_A": [[8.11, 0.0, 7.48], [2.03, 2.03, 7.33], [2.03, 2.03, 10.28], [8.11, 0.0, 10.31], [0.0, 0.0, 13.2], [2.03, 2.03, 13.2], [2.03, 2.03, 16.13], [0.0, 0.0, 16.08], [0.01, 8.11, 18.92], [2.03, 2.03, 19.08], [8.11, 4.06, 7.48], [2.03, 6.09, 7.33], [2.03, 6.09, 10.28], [8.11, 4.06, 10.31], [0.0, 4.06, 13.2], [2.03, 6.09, 13.2], [2.03, 6.09, 16.13], [0.0, 4.06, 16.07], [0.01, 4.06, 18.9], [2.04, 6.08, 19.08], [4.05, 0.0, 7.48], [6.08, 2.03, 7.33], [6.08, 2.03, 10.28], [4.05, 0.0, 10.31], [4.06, 0.0, 13.2], [6.09, 2.03, 13.2], [6.09, 2.03, 16.13], [4.06, 8.12, 16.07], [4.06, 8.11, 18.91], [6.09, 2.03, 19.08], [4.05, 4.06, 7.48], [6.08, 6.09, 7.33], [6.08, 6.09, 10.28], [4.05, 4.06, 10.31], [4.06, 4.06, 13.2], [6.09, 6.09, 13.2], [6.09, 6.09, 16.12], [4.06, 4.06, 16.08], [4.06, 4.06, 18.92], [6.1, 6.08, 19.08], [2.45, 3.25, 32.99], [1.64, 0.81, 32.97], [3.26, 1.62, 31.35], [0.82, 2.43, 31.35], [1.63, 0.81, 29.62], [2.45, 3.25, 29.65], [0.82, 2.43, 27.96], [3.25, 1.62, 27.96], [2.44, 3.25, 26.26], [1.63, 0.81, 26.26], [3.27, 1.62, 24.57], [0.81, 2.44, 24.59], [1.7, 0.84, 22.89], [2.37, 3.23, 22.88], [0.8, 2.37, 21.18], [3.23, 1.64, 21.18], [4.07, 0.0, 32.99], [3.26, 5.68, 32.97], [4.88, 6.49, 31.35], [2.45, 7.3, 31.35], [3.25, 5.68, 29.62], [4.07, 0.0, 29.65], [2.44, 7.3, 27.96], [4.88, 6.49, 27.96], [4.07, 0.0, 26.26], [3.25, 5.68, 26.26], [4.87, 6.49, 24.58], [2.44, 7.31, 24.57], [3.23, 5.75, 22.89], [4.07, 8.11, 22.79], [2.43, 7.28, 21.18], [4.9, 6.48, 21.18], [7.32, 1.63, 32.99], [6.51, 7.31, 32.97], [0.01, 0.0, 31.35], [5.69, 0.81, 31.35], [6.5, 7.3, 29.62], [7.32, 1.63, 29.65], [5.69, 0.81, 27.96], [0.01, 0.0, 27.96], [7.31, 1.62, 26.26], [6.5, 7.3, 26.26], [0.01, 8.11, 24.54], [5.69, 0.8, 24.57], [6.43, 7.28, 22.89], [7.3, 1.7, 22.88], [5.7, 0.83, 21.19], [0.01, 0.0, 21.52], [0.83, 6.5, 32.99], [0.01, 4.06, 32.97], [1.63, 4.87, 31.35], [7.32, 5.68, 31.35], [0.0, 4.06, 29.62], [0.82, 6.49, 29.65], [7.31, 5.68, 27.96], [1.63, 4.87, 27.96], [0.82, 6.49, 26.26], [0.01, 4.06, 26.26], [1.63, 4.86, 24.59], [7.32, 5.68, 24.59], [0.01, 4.05, 22.8], [0.83, 6.41, 22.88], [7.33, 5.74, 21.18], [1.7, 4.85, 21.18], [5.69, 4.87, 32.99], [4.88, 2.44, 32.97], [6.5, 3.25, 31.35], [4.07, 4.06, 31.35], [4.87, 2.44, 29.62], [5.69, 4.87, 29.65], [4.07, 4.06, 27.96], [6.5, 3.25, 27.96], [5.69, 4.87, 26.26], [4.88, 2.43, 26.26], [6.5, 3.25, 24.59], [4.06, 4.06, 24.54], [4.9, 2.37, 22.88], [5.76, 4.88, 22.88], [4.07, 4.06, 21.52], [6.44, 3.26, 21.18]], "relaxed_positions_A": [[8.11, 0.0, 7.48], [2.03, 2.03, 7.33], [2.03, 2.03, 10.28], [8.11, 0.0, 10.31], [0.0, 0.0, 13.2], [2.03, 2.03, 13.2], [2.03, 2.02, 16.07], [0.0, -0.0, 16.06], [0.0, 8.12, 18.88], [2.03, 2.01, 19.01], [8.11, 4.06, 7.48], [2.03, 6.09, 7.33], [2.03, 6.09, 10.28], [8.11, 4.06, 10.31], [0.0, 4.06, 13.2], [2.03, 6.09, 13.2], [2.03, 6.09, 16.07], [0.0, 4.06, 16.06], [0.0, 4.06, 18.86], [2.05, 6.08, 19.01], [4.05, 0.0, 7.48], [6.08, 2.03, 7.33], [6.08, 2.03, 10.28], [4.05, 0.0, 10.31], [4.06, 0.0, 13.2], [6.09, 2.03, 13.2], [6.08, 2.03, 16.07], [4.06, 8.12, 16.05], [4.06, 8.12, 18.85], [6.07, 2.03, 19.01], [4.05, 4.06, 7.48], [6.08, 6.09, 7.33], [6.08, 6.09, 10.28], [4.05, 4.06, 10.31], [4.06, 4.06, 13.2], [6.09, 6.09, 13.2], [6.09, 6.09, 16.07], [4.06, 4.06, 16.06], [4.06, 4.06, 18.88], [6.09, 6.1, 19.01], [2.45, 3.25, 32.93], [1.63, 0.81, 32.91], [3.25, 1.62, 31.29], [0.82, 2.43, 31.29], [1.62, 0.81, 29.56], [2.44, 3.25, 29.58], [0.82, 2.43, 27.89], [3.25, 1.62, 27.89], [2.44, 3.25, 26.19], [1.63, 0.81, 26.19], [3.27, 1.63, 24.51], [0.81, 2.44, 24.53], [1.7, 0.84, 22.81], [2.35, 3.23, 22.81], [0.81, 2.36, 21.1], [3.24, 1.65, 21.12], [4.07, 0.0, 32.93], [3.26, 5.68, 32.91], [4.88, 6.49, 31.29], [2.44, 7.3, 31.29], [3.25, 5.68, 29.56], [4.07, 0.0, 29.58], [2.44, 7.3, 27.89], [4.87, 6.49, 27.89], [4.06, 0.0, 26.19], [3.25, 5.68, 26.19], [4.86, 6.49, 24.51], [2.43, 7.32, 24.51], [3.23, 5.75, 22.81], [4.06, 8.12, 22.75], [2.41, 7.29, 21.12], [4.89, 6.47, 21.12], [7.31, 1.63, 32.93], [6.5, 7.31, 32.91], [0.01, 0.0, 31.29], [5.69, 0.81, 31.29], [6.49, 7.3, 29.56], [7.31, 1.63, 29.58], [5.69, 0.81, 27.89], [0.0, 0.0, 27.89], [7.31, 1.62, 26.19], [6.5, 7.3, 26.19], [0.0, 8.12, 24.47], [5.69, 0.8, 24.51], [6.43, 7.28, 22.81], [7.29, 1.71, 22.81], [5.71, 0.83, 21.12], [0.0, 0.0, 21.44], [0.82, 6.5, 32.93], [0.01, 4.06, 32.91], [1.63, 4.87, 31.29], [7.31, 5.68, 31.29], [0.0, 4.06, 29.56], [0.82, 6.49, 29.58], [7.31, 5.68, 27.89], [1.63, 4.87, 27.89], [0.82, 6.49, 26.19], [0.0, 4.06, 26.19], [1.62, 4.86, 24.53], [7.32, 5.68, 24.53], [0.0, 4.06, 22.72], [0.83, 6.41, 22.81], [7.32, 5.76, 21.1], [1.7, 4.86, 21.1], [5.69, 4.87, 32.93], [4.88, 2.44, 32.91], [6.5, 3.25, 31.29], [4.07, 4.06, 31.29], [4.87, 2.44, 29.56], [5.69, 4.87, 29.58], [4.06, 4.06, 27.89], [6.5, 3.25, 27.89], [5.69, 4.87, 26.19], [4.87, 2.43, 26.19], [6.5, 3.25, 24.53], [4.06, 4.06, 24.47], [4.9, 2.36, 22.81], [5.77, 4.88, 22.81], [4.06, 4.06, 21.44], [6.42, 3.25, 21.1]], "largest_force_eV_per_A": 0.014}, "notes_on_the_results": {"warnings": ["ErAs has few states at its Fermi level, which its faces, strain or doping can therefore move, and it's calculated without spin–orbit coupling."]}, "run_times": ["structure search with the learned potential PET-MAD and D3 (120 atoms): 185 s on 16 vCPUs (AMD EPYC).", "r²SCAN+rVV10 relaxation of a slab in our DFT code, 5 runs (40 to 120 atoms): 48 to 421 s each on 16 vCPUs (Intel Xeon).", "r²SCAN+rVV10 single point of a slab in our DFT code, 4 runs (80 to 120 atoms): 253 to 1,026 s each on 60 vCPUs (Intel Xeon).", "r²SCAN+rVV10 single point of a slab in our DFT code (40 atoms): 325 s on 16 vCPUs (Intel Xeon)."]}